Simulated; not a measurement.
{"formula": "V2O3", "space_group": "R-3c", "property": "relaxed structure and ground state", "method": {"name": "rev-vdW-DF2", "program": "VASP 6.6.1", "in_general": "The crystal is relaxed with density functional theory in VASP, a plane-wave PAW code, using rev-vdW-DF2, a nonlocal van der Waals functional, with spin. DFT starts from a learned potential's guess (PET-MAD or PET-OMat) where that lies near the starting structure, and from the starting structure too where the guess goes far. A few collinear magnetic orders are tried wherever a moment survives, and the relaxation keeps the starting symmetry unless such an order lowers it. All this is at 0 K, for perfectly ordered crystals, without zero-point energy, spin–orbit coupling or a Hubbard U. VASP gives the energies, forces and stresses, and our own optimiser moves the atoms and the cell, with the stress corrected for the finite cutoff.", "caveats": ["This functional's exchange is a GGA's, which makes a magnetic insulator's gap far too narrow, or closes it. In our test rev-vdW-DF2 gave NiCl₂ 1.0 eV, where HSE06 gave 4.2.", "The ground state's runs didn't search the filling of the open d or f shell, so a state of lower energy, perhaps with a gap, may have been missed."]}, "notes": ["This functional's exchange is a GGA's, which makes a magnetic insulator's gap far too narrow, or closes it. In our test rev-vdW-DF2 gave NiCl₂ 1.0 eV, where HSE06 gave 4.2."], "structure": {"cell": {"a": 4.851, "c": 14.236}, "sites": [["V", "12c", 0, 0, 0.1578], ["O", "18e", 0.3219, 0, 0.25]], "relaxed_in": "rev-vdW-DF2", "starting_structure": "a measured one from the Crystallography Open Database", "before_relaxation": {"space_group": "R-3c", "cell": {"a": 4.942, "c": 14.016}, "sites": [["V", "12c", 0, 0, 0.1533], ["O", "18e", 0.3198, 0, 0.25]]}}, "values": {"volume_Å3_per_atom": 9.67, "density_g_per_cm3": 5.15, "formation_energy_eV_per_atom": -2.454, "band_gap_eV": 0.0, "magnetic_order": "antiferromagnetic", "net_spin_moment_μB_per_formula_unit": 0.0, "largest_atomic_spin_moment_μB": 1.06}, "measured": ["Measured at an unlisted temperature: a = 4.942 Å and c = 14.016 Å (Rozier et al., Zeitschrift für anorganische und allgemeine Chemie 628, 1236, 2002; COD 1532124). The relaxed volume is 2.1% smaller. In the measured cell, the relaxed fractional coordinates put every atom within 0.07 Å of its measured place."], "notes_on_the_results": {"notes": ["Relaxed V₂O₃: space group R-3c, 10 atoms in the primitive cell, 9.67 Å³ per atom, 5.15 g/cm³", "Neighbours: V has 6 O (3 at 1.96 and 3 at 2.04 Å) [VO₆ octahedron, angles 83 to 93°]. O has 4 V (2 at 1.96 and 2 at 2.04 Å). The shortest V–V distance is 2.63 Å.", "Formation energy: −2.454 eV per atom, from bcc V (space group Im-3m) and O₂ molecules.", "Magnetism: undecided, since the lowest states are too close to rank with confidence. One has a net moment of 2.2 μB per formula unit, and the results here are for another, which is antiferromagnetic, with no net moment. Spins are opposed in all of the V–V pairs at 2.63 Å and in 1/3 at 2.81 Å. The moments within atomic spheres, whose radii are about 0.4 of each atom's shortest bond and so grow with it, are V ±1.06 μB.", "This is the lowest state found from 12 collinear starts. On the structure relaxed from parallel spins, rougher runs with fewer k-points give the states these energies in meV per V, by the share of V–V pairs that are opposed: parallel (0.8 μB on V), 0; all at 2.57 Å, 2/3 at 2.79 Å and 1/3 at 3.66 Å, +6.6; this order (all at 2.57 Å, 1/3 at 2.79 Å and 2/3 at 3.66 Å), +7.9; half at 2.57 Å, all at 2.79 Å and half at 3.66 Å, +13.1. With each relaxed and with the full k-points, this state lies 3.1 meV per V below parallel spins. The list leaves out further states, from +16.0 up.", "This order strains the crystal by up to 1.3% and shifts atoms by up to 0.05 Å, which is averaged out in the structure above. Before that averaging, V has 6 O at 1.94 to 2.05 Å.", "Band gap (rev-vdW-DF2): none, so it is a metal. The density of states at the Fermi level, averaged over about 0.1 eV, is 0.48 per eV per atom."]}, "run_times": {"this_calculation": ["VASP, rev-vdW-DF2 single point, 9 runs (10 atoms): from 36 s (196 k-points, light settings) to 2.2 min (256 k-points, spin-polarised, light settings) on 16 vCPUs, summing to 12 min.", "VASP, rev-vdW-DF2 single point, 10 runs (spin-polarised): from 99 s (20 atoms, 98 k-points, light settings) to 15 min (40 atoms, 64 k-points, light settings) on 32 vCPUs, summing to 43 min.", "The learned potential PET-OMat, finite-difference Hessian to precondition DFT's relaxation, 4 runs: from 9 s (10 atoms) to 12 s (20 atoms) on 4 vCPUs (AMD EPYC), summing to 43 s.", "VASP, rev-vdW-DF2 relaxation, 2 runs (10 atoms, 6×6×6 k-mesh, spin-polarised): 3.7 min (3 steps) and 10 min (8 steps) on 16 vCPUs (Intel Xeon).", "VASP, rev-vdW-DF2 relaxation, 2 runs (20 atoms, 96 k-points, spin-polarised, 5 steps): 13 to 18 min each on 32 vCPUs.", "VASP, rev-vdW-DF2 single point with band energies (20 atoms, 224 k-points, bands at 198 k-points, spin-polarised): 21 min on 32 vCPUs (Intel Xeon).", "Together these used 57 vCPU-hours."]}}